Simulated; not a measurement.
{"formula": "Li2Tl3Br5", "space_group": "Immm", "property": "refractive index and optical absorption", "method": {"name": "r²SCAN+rVV10 by independent particles, moved to HSE06's gap, without excitons, local fields, phonons or spin–orbit coupling", "program": "dft", "known_error": "In our tests on 54 crystals with direct gaps over 1.2 eV, it missed the refractive index measured below the gap by 3% on average, while Abbe numbers were about a quarter too high, and absorption near the edge was often only half the measured."}, "notes": ["If p, d or f levels of Tl form a band edge, spin–orbit coupling mixes them, which can shrink the spread between polarisations.", "The onsets share the error of HSE06's gap. In our tests on ten halides of Tl or Pb, HSE06 without spin–orbit coupling missed the measured gap by 0.3 eV on average, either way.", "In our tests on five halides of Tl or Pb, HSE06's gap with the coupling was 0.4 to 1.0 eV narrower than the measured one.", "Coordinates of k are in the reciprocal axes of the conventional cell.", "The remaining notes are on the crystal's structure and ground state.", "Without spin–orbit coupling, the gap in r²SCAN+rVV10 of a halide of Tl or Pb is typically about 10% too narrow.", "With spin–orbit coupling a gap in r²SCAN+rVV10 is usually too narrow, so it needn't be nearer the real one than the gap without."], "caution": "Some of these results are doubtful; see the notes after them.", "structure": {"cell": {"a": 4.065, "b": 5.531, "c": 24.725}, "sites": [["Li", "4i", 0, 0, 0.2162], ["Tl", "2b", 0, 0.5, 0.5], ["Tl", "4i", 0, 0, 0.3879], ["Br", "2d", 0.5, 0, 0.5], ["Br", "4i", 0, 0, 0.113], ["Br", "4j", 0.5, 0, 0.279]], "relaxed_in": "r²SCAN+rVV10", "starting_structure": "a calculated one, made by putting other elements into a structure from the Materials Project or the Crystallography Open Database and relaxing it with the learned potential PET-OMat"}, "values": {"refractive_index_at_long_wavelengths": 2.16, "electronic_permittivity": 4.65, "refractive_index_at_589_nm": 2.26, "refractive_index_at_589_nm_by_polarisation": {"along a": 2.26, "along b": 2.29, "along c": 2.22}, "birefringence_at_long_wavelengths": 0.044, "birefringence_at_589_nm": 0.065, "abbe_number": 15, "onset_of_direct_absorption_at_1_per_μm_eV": 3.33, "onset_above_band_gap_eV": 0.0, "onset_of_direct_absorption_at_10_per_μm_eV": 4.15, "direct_absorption_at_589_nm_per_μm": 0, "efficiency_of_an_ideal_solar_cell_0.5_μm_thick_by_direct_absorption_percent": 2.0}, "ground_state": {"method": "r²SCAN+rVV10", "program": "dft", "energy_above_hull_meV_per_atom": 16, "magnetic_order": "none"}, "notes_on_the_results": {"notes": ["Every transition is moved up by 0.36 eV, which makes the least direct gap 3.33 eV, as in HSE06. That is also its band gap.", "The transition across r²SCAN+rVV10's least direct gap, at the zone-boundary point k = (0, 0.5, 0.5), is allowed: its Kane energy 2|p|²/m is 2.06 eV, as a mean over polarisations (0.00 along a, 6.1 along b and 0.11 along c).", "Some polarisation reaches 1 per μm at 3.33 eV, and at 3.54 eV all of them do, a spread of 0.21 eV. By axis, it is first reached at 3.54 eV along a, 3.33 eV along b and 3.44 eV along c.", "Up to 10 eV, the mean ε₂, smoothed by 0.1 eV, has a peak of 8.5 at 5.6 eV.", "Spin–orbit coupling, which is left out, narrows the least direct gap by 0.54 eV, and may move the onsets by as much. A solar cell's efficiency could be far from this one.", "The remaining notes are on the crystal's structure and ground state.", "The crystal's relaxation began in space group Imm2 with 10 atoms in the primitive cell, and ended within 0.03 Å of the higher symmetry of space group Immm."]}, "run_times": {"this_property": ["HSE06 single point with band energies (10 atoms, 48 k-points, bands at 2 k-points): 16 s on 16 vCPUs (Intel Xeon).", "r²SCAN+rVV10 single point with independent-particle optics (10 atoms, 64 k-points, 90 bands, k·p interpolation between the k-points): 76 s on 4 vCPUs (Intel Xeon).", "r²SCAN+rVV10 single point with independent-particle optics (10 atoms, 64 k-points, 1 k-point for the optics, 22 empty bands): 25 s on 4 vCPUs (Intel Xeon).", "Together these used 11 vCPU-minutes."]}}